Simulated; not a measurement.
{"formula": "Cs3HgBr5", "space_group": "Pnma", "property": "relaxed structure and formation energy", "method": {"name": "r²SCAN+rVV10", "program": "dft"}, "notes": ["A learned potential took the relaxation's first steps, and DFT finished it. No distortion of lower symmetry was looked for, except any that an order of spins or orbitals brings, so the crystal may be unstable against one.", "The values with spin–orbit coupling rest on a further run, with no atom moved. All the others leave it out.", "The hull is built from a list of measured and predicted phases of these elements, in the same method. Most of those were relaxed by a learned potential and then loosely by DFT, which in a few left the potential's cell as it was.", "A label such as Cs1 counts that element's sites, in the structure's order.", "The formation energy is relative to bcc Cs, solid Hg and solid Br₂.", "The gap of a halide in r²SCAN+rVV10 is typically 25 to 35% too narrow, by our tests.", "With spin–orbit coupling a gap in r²SCAN+rVV10 is usually too narrow, so it needn't be nearer the real one than the gap without."], "caution": "Some of these results are doubtful; see the notes after them.", "structure": {"cell": {"a": 9.189, "b": 11.205, "c": 13.847}, "sites": [["Cs", "4c", 0.0756, 0.25, 0.0511], ["Cs", "8d", 0.0786, 0.0162, 0.3308], ["Hg", "4c", 0.1996, 0.25, 0.6113], ["Br", "4c", 0.1226, 0.25, 0.7939], ["Br", "4c", 0.321, 0.25, 0.2619], ["Br", "4c", 0.4557, 0.25, 0.9944], ["Br", "8d", 0.188, 0.545, 0.0641]], "relaxed_in": "r²SCAN+rVV10", "before_relaxation": {"source": "a measured one from the Crystallography Open Database", "space_group": "Pnma", "cell": {"a": 9.33, "b": 11.152, "c": 14.003}, "sites": [["Cs", "4c", 0.0842, 0.25, 0.0499], ["Cs", "8d", 0.0827, 0.0209, 0.3305], ["Hg", "4c", 0.197, 0.25, 0.613], ["Br", "4c", 0.1252, 0.25, 0.7893], ["Br", "4c", 0.3316, 0.25, 0.26], ["Br", "4c", 0.4575, 0.25, 0.9898], ["Br", "8d", 0.1849, 0.5517, 0.0661]]}}, "values": {"formation_energy_eV_per_atom": -1.578, "energy_above_hull_meV_per_atom": 0, "cohesive_energy_eV_per_atom": 2.74, "band_gap_eV": 2.86, "gap_is_direct": true, "least_direct_gap_eV": 2.86, "density_g_per_cm3": 4.65, "volume_Å3_per_atom": 39.6, "magnetic_order": "none", "formation_energy_with_spin_orbit_eV_per_atom": -1.577, "band_gap_with_spin_orbit_eV": 2.76, "least_direct_gap_with_spin_orbit_eV": 2.76, "dimensions_of_bonding": 3, "is_polar": false, "nearest_neighbours_Å": {"Hg–Br": 2.6, "Cs–Br": 3.47}, "neighbours": {"Cs1": "8 Br at 3.47 to 3.70 Å [CsBr₈ triangular dodecahedron]", "Cs2": "9 Br at 3.57 to 4.09 Å and 1 Hg at 4.01 Å", "Hg": "4 Br (2 at 2.60, 1 at 2.63 and 1 at 2.68 Å) [HgBr₄ tetrahedron, angles 101 to 124°]", "Br1, Br3 and Br4": "1 Hg at 2.60 to 2.68 Å and 5 Cs at 3.47 to 4.09 Å", "Br2": "6 Cs at 3.49 to 3.76 Å"}, "lowest_mixture_of_other_formulas": [{"formula": "Cs7Hg3Br13", "space_group": "I4/mcm", "share_of_atoms": 0.852, "formation_energy_eV_per_atom": -1.494, "structure_is_by_analogy": true}, {"formula": "CsBr", "space_group": "Pm-3m", "share_of_atoms": 0.148, "formation_energy_eV_per_atom": -2.06, "structure_is_from": "the Materials Project"}], "energy_above_that_mixture_meV_per_atom": -1}, "measured": ["Measured at an unlisted temperature: a = 9.330 Å, b = 11.152 Å and c = 14.003 Å (Kristallografiya 23, 615, 1978; COD 1530530). The relaxed volume is 2.1% smaller. In the measured cell, the relaxed fractional coordinates put every atom within 0.11 Å of its measured place.", "Measured: volume 40.47 Å³/atom (diffraction)."], "notes_on_the_results": {"notes": ["Another structure of this formula, one built by analogy with a form of Cs₃CdBr₅, in space group I4/mcm, lies 1 meV per atom above the crystal, which counts as a tie, and its volume is about 2% smaller.", "The relaxed crystal is itself among the listed phases, one from the Materials Project, and the Materials Project or the COD lists a sample in its space group.", "No moments survive from a start with parallel spins.", "The band gap is direct, at Γ.", "Its band edges weren't searched for again with spin–orbit coupling, so its gap with that may be too wide."], "on_the_method": {"known_error": "On compounds with a large volume per atom in our tests, it missed measured formation enthalpies by 0.06 eV per atom and volumes by 1.7% on average. Its competing phases and elements may have used any of our builds. Put on one zero, their energies agreed within 0.13 meV per atom in nine of ten, but about one magnetic run in fifty ended in another state."}}, "run_times": {"relaxation_and_ground_state": ["The learned potential PET-MAD, first guess at the structure, which DFT may not use (36 atoms): 10 s on 4 vCPUs (AMD EPYC).", "r²SCAN+rVV10 single point (36 atoms, 8 k-points, spin-polarised): 15 s on 16 vCPUs (AMD EPYC).", "r²SCAN+rVV10 single point (36 atoms, 8 k-points): 27 s on 4 vCPUs (AMD EPYC).", "r²SCAN+rVV10 relaxation, 2 runs (36 atoms): 14 s (36 k-points, 2 steps) and 28 s (8 k-points, 7 steps) on 16 vCPUs (AMD EPYC).", "r²SCAN+rVV10 single point with band energies, 2 runs (36 atoms, 8 k-points): 15 s (bands at 5 k-points) and 57 s (bands at 52 k-points) on 16 vCPUs (AMD EPYC).", "r²SCAN+rVV10+SOC single point with band energies (36 atoms, 8 k-points, bands at 12 k-points): 63 s on 16 vCPUs (AMD EPYC).", "Together these used 54 vCPU-minutes."]}}